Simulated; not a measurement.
{"formula": "Mg3Ni3PtO8", "space_group": "R-3m", "property": "effective masses", "method": {"name": "r²SCAN+U without spin–orbit coupling or phonons, as the bare bands' conductivity masses, averaged over each edge's carriers at 300 K", "program": "The DFT code and BoltzTraP2 26.3.1", "known_error": "We have no test on magnets, whose masses depend strongly on the functional and the U."}, "notes": ["A carrier's mass is the harmonic mean over directions.", "The distance to the next band is the least at one k-point, among the states within 0.1 eV of the edge.", "Spin–orbit coupling on its heavy atoms can change the masses markedly.", "The moments are held in their order, which a real crystal may have lost at 300 K. Another order, even of nearly the same energy, can halve or double a heavy mass.", "Values are capped at 50 mₑ. A heavier mass is only rough, and the interpolation's noise can make it far too light.", "These masses can depend strongly on the U, and with the same U two codes differed by a quarter in one of our tests. Real carriers in such a crystal may hop as small polarons, which are left out.", "The remaining notes are on the crystal's structure and ground state.", "In our tests on oxides of divalent Mn or Ni, the gap in r²SCAN with a U was mostly too narrow, by up to 1.8 eV.", "r²SCAN+U can choose the wrong magnetic order, or give one to a crystal that really has none."], "values": {"electron_mass_mₑ": 0.9, "electron_masses_by_direction_mₑ": {"in the ab plane": 0.9, "along c": 0.89}, "electron_density_of_states_mass_mₑ": 1.8, "effective_density_of_conduction_states_at_300_K_per_cm3": 6.1e+19, "distance_to_the_next_conduction_band_of_its_spin_eV": 0.55, "hole_mass_mₑ": 2.8, "hole_masses_by_direction_mₑ": {"in the ab plane": 1.9, "along c": "over 50"}, "hole_density_of_states_mass_mₑ": 6.2, "effective_density_of_valence_states_at_300_K_per_cm3": 3.9e+20, "distance_to_the_next_valence_band_of_its_spin_eV": 0.0}, "structure": {"cell": {"a": 5.987, "c": 14.531}, "sites": [["Mg", "9d", 0.5, 0, 0.5], ["Ni", "9e", 0.5, 0, 0], ["Pt", "3a", 0, 0, 0], ["O", "6c", 0, 0, 0.2484], ["O", "18h", 0.1593, 0.8407, 0.0795]], "relaxed_in": "r²SCAN+U (U = 2.4 eV on Ni)", "starting_structure": "a calculated one from the Alexandria database"}, "ground_state": {"method": "r²SCAN+U", "program": "dft", "energy_above_hull_meV_per_atom": 24, "magnetic_order": "antiferromagnetic"}, "notes_on_the_results": {"notes": ["Holes: 1.86 mₑ in the ab plane and 530 along c, with a harmonic mean of 2.79. Their density-of-states mass, with all bands and valleys, is 6.20 mₑ. Two bands of one spin meet at the edge, to within 5 meV.", "The magnetic cell is twice as large as the crystal's primitive cell. That folds the bands, so the next band can be the same one, brought from another wavevector."]}, "run_times": {"this_property": ["r²SCAN+U single point with band energies, 5 runs (30 atoms, 200 k-points, spin-polarised): from 24 s (bands at 28 k-points) to 1.9 min (bands at 320 k-points) on 16 vCPUs (AMD EPYC), summing to 6.7 min.", "BoltzTraP2, band interpolation and Boltzmann transport (30 atoms, 14 bands, 401 irreducible k-points): 11 s on 4 vCPUs (AMD EPYC).", "Together these used 1.8 vCPU-hours."]}}